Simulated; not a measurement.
{"formula": "Zr2Ni3Ga", "space_group": "P6_3/mmc", "property": "electric field gradients and quadrupole couplings", "method": {"name": "r²SCAN", "program": "our DFT code", "known_error": "In our tests on 74 crystals, 83 quadrupole couplings of various elements lay typically 10% from the measured ones, and within 25% four times in five, though small ones can be far off."}, "notes": ["The gradients are for atoms at rest. Vzz is the tensor's principal value of largest size. A coupling is the size of eQVzz/h, for the isotope's tabulated quadrupole moment Q (Stone, IAEA, INDC(NDS)-0833, 2021).", "The gradient at Ni is less sure than the known error says. In our repeats of gradients over 0.3 × 10²¹ V/m² that passed our other checks, our DFT code's and VASP's sizes differed by over a quarter at 17 of 48 sites of Ni and 12 of 44 of Ir, against 4% of all others."], "caution": "Some of these results are doubtful; see the notes after them.", "structure": {"cell": {"a": 5.027, "c": 7.895}, "sites": [["Zr", "4f", "1/3", "2/3", 0.0564], ["Ni", "6h", 0.8297, 0.6594, 0.25], ["Ga", "2a", 0, 0, 0]], "relaxed_in": "r²SCAN", "starting_structure": "a calculated one from the Alexandria database"}, "values": {"sites": {"Zr": {"Vzz_1e21_V_per_m2": 0.68, "asymmetry": 0.0, "isotope": "91Zr", "quadrupole_coupling_size_MHz": 2.91, "highest_NQR_line_MHz": 0.873}, "Ni": {"Vzz_1e21_V_per_m2": 0.73, "asymmetry": 0.79, "isotope": "61Ni", "quadrupole_coupling_size_MHz": 2.84, "highest_NQR_line_MHz": 1.56}, "Ga": {"Vzz_1e21_V_per_m2": -0.77, "asymmetry": 0.0, "Vzz_axis": "along c", "isotope": "69Ga", "quadrupole_coupling_size_MHz": 3.2, "highest_NQR_line_MHz": 1.6}}}, "ground_state": {"method": "r²SCAN", "program": "our DFT code", "energy_above_hull_meV_per_atom": 54, "magnetic_order": "none"}, "notes_on_the_results": {"notes": ["By Löwdin's projections, Ga's p orbital along the axis of Vzz holds 0.98 electrons, and the two across it 0.96 each on average. These counts move charge from anions to cations, so they compare only between sites with like neighbours, and to about 0.03 electron. In our tests an imbalance of under 0.2 electron followed the gradient poorly.", "At Zr and Ni, a coarser mesh of k-points may change the gradient by up to a quarter, or by 0.04 × 10²¹ V/m² where it is small."]}, "run_times": {"this_property": ["Our DFT code, r²SCAN single point with electric field gradients (12 atoms, 1,352 k-points): 13 s on 16 vCPUs (AMD EPYC).", "Our DFT code, r²SCAN single point with electric field gradients (12 atoms, 700 k-points): 23 s on 4 vCPUs (AMD EPYC).", "Our DFT code, r²SCAN single point (12 atoms, 700 k-points): 28 s on 4 vCPUs (AMD EPYC).", "Together these used 6.9 vCPU-minutes."]}}